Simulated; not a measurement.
{"material": "amorphous Ge₄₂Te₃₅Se₂₃", "family": "selector and phase-change alloys", "design": {"base": "Ge", "second": "Te", "second_percent": 35, "third": "Se", "third_percent": 23, "fourth": null, "fourth_percent": 0}, "nominal_atomic_percent": {"Ge": 42.0, "Se": 23.0, "Te": 35.0}, "method": "One cell of this glass, which learned potentials quenched from the melt and DFT then relaxed. One cell's values scatter about the glass's. The melts were cooled under a load, which was chosen to bring six trial glasses near their measured densities. So fast a quench leaves more disorder than a real glass has, and the composition may really crystallise or unmix. VASP then calculated the cells in r²SCAN+rVV10 at one k-point, without spin. A cell counts as relaxed if no force is over 0.15 eV/Å. A learned potential proposes how the ions follow a strain or a field, and directions in which it slides are pinned. That can leave one cell's modulus a fifth too high. The moduli are Voigt's averages, an upper bound. Neighbours are counted within 0.4 Å of the sum of their covalent radii but not across four-membered rings, and their means are over the atoms. The mean bond length averages each kind of bond's median. The formation energy is from the elements' crystals and molecules, whose runs had their own cutoff and k-meshes, with no correction. The electrons' responses are plain r²SCAN's. The spectrum is of independent electrons on a finer mesh, with the empty bands raised by HSE06's shift. Tauc's line is fitted where α is 100,000 to 400,000 per cm. The index is at 1550 nm, from that spectrum alone. The index leaves out the defects' absorption, below the Tauc gap or under 0.25 eV in r²SCAN. A nearly gapless cell's index can be a fifth from the others'.", "check_against_measurements": {"summary": "Against measurements on chalcogenide films and glasses, this method's mean error, and its root-mean-square error in a change, were: density 3% low and 4% (32 cases, and 1 with no value); Young's modulus 14% low and 20% (32 cases); index 7% high and 11% (18 cases); dielectric constant κ 4% high and 24% (8 cases, and 2 with no value); Tauc gap 22% low and 29% (27 cases). Over amorphous materials of all sorts, they were 1% high and 2% for 50 bond lengths, and 1% high and 13% for 53 coordination numbers. Between like materials the Tauc gap did no better than predicting no change. There were too few cases to judge dielectric constant κ. No formation energy or thermal conductivity was compared.", "properties": {"density": {"bar": "met", "least_change_taken_as_resolved": "10%"}, "Young's modulus": {"bar": "missed, with an error in a change of 20%, against a bar of 13% and 44% for predicting no change", "least_change_taken_as_resolved": "22%"}, "refractive index": {"bar": "missed, with an error in a change of 11%, against a bar of 3.5% and 22% for predicting no change", "least_change_taken_as_resolved": "13%"}, "mean bond length": {"bar": "missed, with an error in a change of 2.7% among films, against a bar of 2% and 22% for predicting no change", "least_change_taken_as_resolved": "4%"}, "mean coordination number": {"bar": "missed, with an error in a change of 13% (15% among films), against a bar of 10% and 69% for predicting no change", "least_change_taken_as_resolved": "17%"}}, "failed": {"Tauc gap, between like materials": "an error in a change of 29%, against a bar of 9% and 24% for predicting no change"}}, "atoms_in_the_cell": {"Ge": 42, "Se": 23, "Te": 35}, "density_g_per_cm3": 5.192, "youngs_modulus_gpa": 25.457, "mean_coordination": 2.88, "mean_bond_length_angstrom": 2.589, "formation_energy_ev_per_atom": -0.038, "refractive_index": 3.963, "tauc_gap_ev": 0.608, "bulk_modulus_gpa": 20.018, "shear_modulus_gpa": 9.882, "hse06_gap_between_levels_at_gamma_ev": 0.257, "failures": ["It gave no response to a field. Its gap in r²SCAN is under 0.25 eV, which is too narrow for a finite field."], "structure_from_the_learned_potential": {"cubic_cell_side_angstrom": 14.434, "positions_angstrom": {"Ge": [[13.124, 7.311, 6.593], [2.299, 12.121, 12.434], [11.674, 8.189, 8.549], [4.323, 12.801, 7.971], [1.651, 8.344, 3.117], [7.116, 3.666, 9.303], [7.997, 7.443, 13.555], [6.868, 10.554, 1.647], [1.417, 10.479, 6.149], [9.571, 9.574, 5.099], [7.561, 13.285, 6.644], [5.863, 1.5, 13.008], [1.595, 14.204, 6.09], [3.179, 9.533, 9.825], [6.462, 5.053, 11.231], [13.166, 3.792, 2.128], [3.247, 4.211, 8.881], [13.59, 1.233, 11.277], [9.35, 2.225, 3.588], [6.069, 8.854, 11.722], [13.118, 10.094, 2.874], [9.888, 11.181, 8.718], [7.504, 13.841, 9.123], [3.896, 5.24, 4.863], [12.683, 7.573, 2.957], [0.691, 6.162, 0.168], [9.703, 2.712, 7.099], [6.743, 4.112, 5.73], [13.085, 4.994, 10.854], [12.303, 0.27, 1.823], [14.147, 8.522, 11.363], [4.021, 12.17, 14.411], [9.824, 10.484, 0.57], [5.09, 10.311, 5.218], [4.341, 12.365, 3.773], [6.133, 14.095, 1.289], [0.447, 0.231, 1.892], [14.034, 1.748, 8.9], [5.901, 4.002, 2.006], [8.314, 1.587, 9.906], [12.786, 1.038, 5.195], [12.616, 12.308, 13.416]], "Se": [[10.996, 13.502, 0.229], [5.675, 7.894, 13.88], [1.231, 8.371, 0.629], [4.712, 3.105, 4.058], [6.328, 12.684, 13.801], [3.755, 14.208, 1.36], [5.097, 10.881, 11.135], [6.964, 1.862, 0.97], [0.154, 6.526, 3.906], [10.533, 1.81, 9.092], [8.758, 12.307, 10.473], [4.293, 10.512, 1.756], [8.002, 1.459, 6.087], [5.268, 3.039, 7.964], [11.787, 10.102, 13.433], [8.338, 5.251, 12.703], [9.87, 12.431, 6.701], [5.592, 6.339, 6.053], [11.572, 13.864, 3.972], [12.734, 13.429, 11.228], [8.419, 9.148, 11.951], [2.036, 9.635, 12.035], [10.758, 10.776, 2.938]], "Te": [[11.445, 3.321, 5.215], [10.806, 7.038, 4.784], [12.322, 10.605, 9.433], [10.978, 2.505, 1.293], [1.634, 1.674, 11.942], [9.042, 8.773, 8.076], [2.214, 1.512, 9.074], [13.263, 9.929, 5.725], [0.64, 7.903, 8.901], [11.29, 6.843, 10.835], [1.492, 12.212, 4.193], [3.229, 8.59, 6.099], [7.266, 12.841, 3.215], [4.593, 3.845, 12.448], [0.348, 2.42, 0.297], [6.062, 10.85, 7.621], [13.626, 4.281, 8.391], [3.747, 6.658, 2.632], [8.501, 1.607, 12.433], [12.009, 3.078, 12.227], [13.038, 14.248, 7.46], [0.693, 1.796, 4.38], [9.425, 7.821, 1.187], [5.496, 7.093, 9.887], [8.736, 5.059, 7.747], [0.509, 12.284, 0.117], [4.396, 14.426, 5.957], [1.955, 4.765, 6.509], [2.276, 4.43, 1.391], [0.921, 6.003, 11.934], [5.079, 14.054, 10.14], [12.516, 6.023, 0.672], [6.993, 8.919, 3.978], [8.228, 4.688, 3.285], [1.913, 11.831, 8.485]]}}, "structure_relaxed_by_dft": {"cubic_cell_side_angstrom": 14.398, "positions_angstrom": {"Ge": [[13.072, 7.213, 6.542], [2.225, 12.175, 12.385], [11.599, 8.11, 8.529], [4.26, 12.814, 8.018], [1.645, 8.321, 3.129], [7.102, 3.722, 9.249], [7.892, 7.464, 13.567], [6.862, 10.576, 1.657], [1.365, 10.393, 6.175], [9.575, 9.517, 5.169], [7.502, 13.186, 6.659], [5.755, 1.583, 12.875], [1.619, 14.123, 6.074], [3.025, 9.546, 9.825], [6.41, 5.129, 11.16], [13.235, 3.705, 2.122], [3.28, 4.246, 8.771], [13.603, 1.164, 11.287], [9.452, 2.11, 3.646], [5.924, 8.882, 11.742], [13.02, 10.057, 2.854], [9.873, 11.16, 8.765], [7.487, 13.835, 9.127], [3.995, 5.234, 4.787], [12.64, 7.518, 2.927], [0.686, 6.123, 0.154], [9.737, 2.687, 7.084], [6.865, 4.087, 5.692], [13.063, 4.951, 10.849], [12.365, 0.202, 1.774], [13.976, 8.507, 11.31], [3.961, 12.207, 14.374], [9.776, 10.477, 0.526], [5.017, 10.287, 5.279], [4.289, 12.293, 3.8], [6.103, 14.138, 1.271], [0.563, 0.207, 1.856], [14.009, 1.713, 8.893], [5.98, 4.073, 1.998], [8.275, 1.642, 9.854], [12.843, 0.982, 5.166], [12.593, 12.208, 13.378]], "Se": [[10.989, 13.487, 0.157], [5.544, 7.871, 13.886], [1.087, 8.363, 0.686], [4.817, 3.081, 4.006], [6.285, 12.7, 13.753], [3.717, 14.234, 1.427], [4.983, 10.912, 11.133], [6.922, 1.947, 0.873], [0.157, 6.503, 3.961], [10.522, 1.695, 9.046], [8.786, 12.35, 10.511], [4.269, 10.52, 1.76], [8.082, 1.433, 6.007], [5.273, 3.029, 7.877], [11.809, 9.987, 13.438], [8.246, 5.278, 12.707], [9.807, 12.298, 6.68], [5.678, 6.316, 6.037], [11.674, 13.733, 3.931], [12.851, 13.276, 11.191], [8.283, 9.193, 11.98], [1.867, 9.701, 12.002], [10.674, 10.77, 2.948]], "Te": [[11.51, 3.261, 5.193], [10.78, 6.918, 4.742], [12.367, 10.53, 9.33], [11.032, 2.448, 1.296], [1.711, 1.691, 11.897], [8.977, 8.752, 8.152], [2.25, 1.569, 8.969], [13.15, 9.853, 5.715], [0.642, 7.906, 8.836], [11.222, 6.767, 10.818], [1.477, 12.108, 4.157], [3.209, 8.498, 6.171], [7.193, 12.867, 3.224], [4.5, 3.943, 12.362], [0.483, 2.397, 0.23], [5.995, 10.842, 7.659], [13.511, 4.234, 8.355], [3.794, 6.693, 2.606], [8.416, 1.732, 12.397], [12.023, 3.021, 12.247], [13.014, 14.178, 7.444], [0.81, 1.788, 4.407], [9.358, 7.851, 1.22], [5.381, 7.155, 9.843], [8.774, 5.067, 7.679], [0.5, 12.263, 0.177], [4.364, 14.39, 5.921], [1.996, 4.808, 6.375], [2.322, 4.426, 1.404], [0.954, 6.007, 11.892], [5.071, 14.063, 10.171], [12.459, 5.916, 0.693], [6.956, 9.008, 4.011], [8.373, 4.602, 3.239], [1.809, 11.838, 8.489]]}}, "run_times": ["melt and quench on a learned NEP in LAMMPS, and an anneal on PET-MAD-S 1.6, 6 runs (100 atoms): 845 to 1,265 s each on 4 vCPUs (AMD EPYC).", "r²SCAN+rVV10 relaxation in VASP, 6 runs (100 atoms): 680 to 1,630 s each on 16 vCPUs (AMD EPYC, Intel Xeon).", "r²SCAN response to a field in VASP, 3 runs (100 atoms): 1,323 to 7,307 s each on 16 vCPUs (AMD EPYC, Intel Xeon).", "r²SCAN+rVV10 force constants in VASP, 2 runs (100 atoms): 595 to 1,056 s each on 16 vCPUs (AMD EPYC, Intel Xeon).", "r²SCAN+rVV10 elastic constants in VASP, 6 runs (100 atoms): 834 to 1,247 s each on 16 vCPUs (AMD EPYC).", "HSE06 levels in VASP, 4 runs (100 atoms): 160 to 351 s each on 16 vCPUs (AMD EPYC, Intel Xeon).", "r²SCAN optical spectrum in VASP, 4 runs (100 atoms): 342 to 907 s each on 16 vCPUs (AMD EPYC, Intel Xeon).", "r²SCAN response to a field in VASP, with no result: 158 s on 16 vCPUs (AMD EPYC)."]}